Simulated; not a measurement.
{"formula": "Ta3VO8", "space_group": "Cm", "property": "vacancy", "of": {"defect": "V vacancy", "charge": 0}, "method": {"name": "r²SCAN+U (U = 1 eV on V) supercell, relaxed in a fixed cell", "program": "dft", "known_error": ""}, "notes": ["The values leave out spin–orbit coupling.", "The remaining notes are on the crystal's structure and ground state.", "r²SCAN+U can choose the wrong magnetic order, or give one to a crystal that really has none."], "caution": "The crystal's structure or ground state is in some doubt; see the notes after the results.", "values": {"formation_energy_with_its_atom_put_in_its_element_eV": null, "element_as": null, "change_of_net_moment_muB": null}, "structure": {"cell": {"a": 12.37, "b": 4.004, "c": 6.695, "beta": 106.72}, "sites": [["Ta", "2a", 0, 0, 0], ["Ta", "2a", 0.1054, 0, 0.5918], ["Ta", "2a", 0.3169, 0, 0.0196], ["V", "2a", 0.4146, 0, 0.6052], ["O", "2a", 0.0642, 0, 0.2916], ["O", "2a", 0.1494, 0, 0.9386], ["O", "2a", 0.2625, 0, 0.673], ["O", "2a", 0.3531, 0, 0.2974], ["O", "2a", 0.4785, 0, 0.9572], ["O", "2a", 0.586, 0, 0.5971], ["O", "2a", 0.8287, 0, 0.9802], ["O", "2a", 0.9556, 0, 0.669]], "relaxed_in": "r²SCAN+U (U = 1 eV on V)", "starting_structure": "a calculated one from the Alexandria database"}, "ground_state": {"method": "r²SCAN+U", "program": "dft", "energy_above_hull_meV_per_atom": 95, "magnetic_order": "antiferromagnetic"}, "notes_on_the_results": {"notes": ["Its energy isn't settled. The crystal itself has a lower form, into which the defect lets it relax. With the atom put back, the supercell of 96 atoms relaxes to 9 meV per atom under the crystal, or 0.90 eV in all. There O has moved furthest, by 0.23 Å, and to within 0.1 Å the space group is P1. In a metal, so small a gain may come from the sampling of k-points. In a supercell of 96 atoms that repeats every 10.5 Å, the calculation gave 1.23 eV for the vacancy, against V's fitted energy. The vacancy is set against the supercell relaxed without it, which lies 0.90 eV under the undistorted crystal. The cell's net moment changed by 3.42 μB. A lone vacancy's energy in this crystal may be very different, so nothing here counts as a value. A learned potential (PET-OMat) finds the crystal itself ready to distort, as DFT does, so DFT started from the undistorted crystal. Other minima weren't looked for, and one may be lower.", "The remaining notes are on the crystal's structure and ground state.", "The crystal comes out as a metal with its U, which suits insulators: a U favours moments, and an order of charges or orbitals that would open a gap can be missed."]}, "run_times": {"this_property": ["The learned potential PET-OMat, relaxations of a supercell with a vacancy (95 atoms, 1 defect position): 2.0 min on 16 vCPUs (AMD EPYC).", "r²SCAN+U relaxation in a fixed cell, 2 runs (12 k-points, spin-polarised): 6.6 min (95 atoms, 13 steps) and 8.4 min (96 atoms, 14 steps) on 16 vCPUs (AMD EPYC).", "r²SCAN+U single point, 2 runs (24 atoms, spin-polarised): 17 s (48 k-points) and 2.4 min (576 k-points) on 16 vCPUs (AMD EPYC).", "r²SCAN+U single point, 2 runs (144 k-points, spin-polarised): 11 min (96 atoms) and 12 min (95 atoms) on 32 vCPUs (AMD EPYC).", "Together these used 18 vCPU-hours.", "Its runs, timed or not, include those on the perfect crystal, but not any shared ones behind its element's energy."]}}